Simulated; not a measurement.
{"formula": "Sc2GaGe2", "space_group": "P4/mbm", "property": "Bader charges", "method": {"name": "r²SCAN, with Bader's analysis of the density", "program": "our DFT code", "known_error": "In our tests on over 100 crystals, our DFT code's and VASP's mean charges of an element differed by 0.01 e in the median, and by about 0.3 e at most, in perchlorates, where our DFT code's match a calculation with all the electrons."}, "notes": ["A Bader charge is not an oxidation state: in a salt it's usually smaller, and in an alloy it also counts how the atoms share the space.", "Our own script averages the atoms' charges, and gives any maximum of the density on a bond between two like atoms of a non-metal or metalloid to those atoms.", "Electrons between the atoms, as in an electride, count as an atom's unless the density has a maximum there."], "structure": {"cell": {"a": 6.811, "c": 3.983}, "sites": [["Sc", "4g", 0.1775, 0.6775, 0], ["Ga", "2b", 0, 0, 0.5], ["Ge", "4h", 0.372, 0.872, 0.5]], "relaxed_in": "r²SCAN", "starting_structure": "a calculated one from the Alexandria database"}, "values": {"mean_charges_e": {"Sc": 1.49, "Ga": -0.35, "Ge": -1.31}, "mean_basin_volumes_Å3": {"Sc": 11.9, "Ga": 21.3, "Ge": 23.6}}, "ground_state": {"method": "r²SCAN", "program": "our DFT code", "energy_above_hull_meV_per_atom": 60, "magnetic_order": "none"}, "run_times": {"this_property": ["Our DFT code, r²SCAN single point with Bader charges (10 atoms, 450 k-points): 39 s on 4 vCPUs (Intel Xeon)."]}}